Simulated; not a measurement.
{"formula": "LaRhGe", "space_group": "P2_1/c", "property": "orbital make-up of the electronic states", "method": {"name": "r²SCAN, with Löwdin's projections of the states", "program": "our DFT code", "known_error": "In our tests on 61 crystals, our DFT code and VASP agreed within 0.05 eV on a centre and 1 point on a share nine times in ten, but another choice of orbitals often changes a share by 10 to 60% of itself, and typically moves a centre by 0.1 eV, or by 0.3 for an early metal's d and 0.7 for a metal's p."}, "notes": ["Our DFT code projects the states on free atoms' orbitals, made orthogonal by Löwdin's method, and our own script averages over energy, so counts and shares are approximate.", "A shell's centre is the mean energy of the middle 80% of its filled states, over all its element's atoms, and its marks are the means around their 10% and 90% points. Its count includes its share of the bonds, so a formally empty shell has one too.", "Energies are from the Fermi level, and states are counted down to −12 eV, or −17 for La 5d, Ge 4s and Ge 4p. A shell may have gaps between its marks, so its centre is a mean and needn't be a level. Weight in a distant band can pull a mark far out, and the centre too.", "Densities of states are of both spins, and are converged to about 5%, except beside narrow peaks and in dips. Those at the Fermi level are averaged over about 0.1 eV, so beside a steep edge they take in its tail.", "The rest of the states lies in shells that aren't named, such as most elements' outer s, or in no orbital, as between the atoms. Most metals' empty p shells aren't projected on, so their neighbours' counts and shares take in part of that weight.", "The d shell of La is wide enough to take in part of the neighbours' states, so its weight in the filled states and at the Fermi level can be too high.", "The f shell of La is empty in the free atom, so its count is mixed in from other states, and its weight in the filled states and at the Fermi level depends much on the projection."], "values": {"filled_shells": {"La 5d": {"electrons_per_atom": 2.0, "centre_eV": -2.56, "lower_mark_eV": -6.6, "upper_mark_eV": -0.6}, "La 4f": {"electrons_per_atom": 0.2, "centre_eV": -1.87, "lower_mark_eV": -4.1, "upper_mark_eV": -0.4}, "Rh 4d": {"electrons_per_atom": 8.4, "centre_eV": -2.75, "lower_mark_eV": -4.3, "upper_mark_eV": -1.4}, "Ge 4s": {"electrons_per_atom": 1.4, "centre_eV": -8.92, "lower_mark_eV": -9.6, "upper_mark_eV": -5.4}, "Ge 4p": {"electrons_per_atom": 2.8, "centre_eV": -2.86, "lower_mark_eV": -4.6, "upper_mark_eV": -0.7}}, "states_at_the_fermi_level_per_eV_per_atom": 0.27, "mean_states_per_eV_per_atom_in_ranges_from_the_fermi_level": {"−1.5 to 0 eV": 0.58, "−0.3 to 0 eV": 0.29, "0 to 0.3 eV": 0.38, "0 to 1.5 eV": 0.65}, "shares_at_the_fermi_level_percent": {"La 5d": 41, "Rh 4d": 22, "Ge 4p": 20, "La 4f": 5, "Ge 4s": 2, "the rest": 10}, "states_at_the_fermi_level_per_eV_per_atom_of_its_element": {"La 5d": 0.33, "La 4f": 0.044, "Rh 4d": 0.18, "Ge 4s": 0.018, "Ge 4p": 0.16}}, "structure": {"cell": {"a": 6.136, "b": 6.447, "c": 7.915, "beta": 122.97}, "sites": [["La", "4e", 0.2136, 0.1363, 0.4143], ["Rh", "4e", 0.3601, 0.6055, 0.3146], ["Ge", "4e", 0.2525, 0.6227, 0.5712]], "relaxed_in": "r²SCAN", "starting_structure": "a calculated one from the Alexandria database"}, "ground_state": {"method": "r²SCAN", "program": "our DFT code", "energy_above_hull_meV_per_atom": 0, "magnetic_order": "none"}, "notes_on_the_results": {"notes": ["Within 1.5 eV of the Fermi level the density of states, per eV and atom and averaged over about 0.1 eV, is highest (0.98) at +0.95 eV. Within 1.5 eV of the Fermi level it is lowest (0.23) at −0.10 eV."]}, "run_times": {"this_property": ["Our DFT code, r²SCAN single point with density of states (12 atoms, 6×6×6 k-mesh, 1,100-point k-mesh for the density of states): 56 s on 16 vCPUs (AMD EPYC)."]}}